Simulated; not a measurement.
{"formula": "NbPdGa", "space_group": "P6_3/mmc", "property": "plasma frequency and Fermi velocity", "method": {"name": "r²SCAN", "program": "The DFT code and BoltzTraP2 26.3.1", "known_error": "In our tests on 28 metals, its plasma frequencies missed the measured ones by 13% in the median and were mostly too high, most of all in the magnets Fe and FeSn, at 1.7 and 2.6 times the measured."}, "caution": "Some of these results are doubtful; see the notes after them.", "structure": {"cell": {"a": 4.44, "c": 5.502}, "sites": [["Nb", "2a", 0, 0, 0], ["Pd", "2c", "1/3", "2/3", 0.25], ["Ga", "2d", "1/3", "2/3", 0.75]], "relaxed_in": "r²SCAN", "starting_structure": "a calculated one from the Alexandria database"}, "values": {"plasma_frequency_eV": null, "rms_fermi_velocity_1e5_m_per_s": null, "resistivity_times_mean_free_path_1e-16_ohm_m2": null}, "ground_state": {"method": "r²SCAN", "program": "dft", "energy_above_hull_meV_per_atom": 72, "magnetic_order": "none"}, "notes_on_the_results": {"notes": ["The sums over the Fermi surface are at 300 K, without spin–orbit coupling. The plasma frequency is Drude's, unscreened. All electrons are taken to have one mean free path λ, which isn't calculated. Correlations that make electrons heavier are left out. The figures below failed a check, so they are only a guide, and aren't given as values.", "The plasma frequency is 3.53 eV in the ab plane and 7.61 along c, with a root mean square of 5.26. The root-mean-square velocity is 5.35 × 10⁵ m/s. On their own k-mesh, these sums have 0.58 states per eV and atom at the Fermi level.", "The resistivity times λ is 18.1 × 10⁻¹⁶ Ω m² in the ab plane and 5.35 along c, with a harmonic mean of 10.1.", "These figures aren't settled: between the two densest k-meshes that were used, the lowest, the middle and the highest plasma frequency differ by 0.00, 0.00 and 0.87 eV, and their root mean square by 8%.", "A check of the slopes at some points suggests that the interpolation makes the plasma frequency about 3% too high."]}, "run_times": {"this_property": ["r²SCAN single point with band energies, 8 runs (6 atoms, 567 k-points): from 16 s to 51 s (both of those: bands at 320 k-points) on 4 vCPUs, summing to 3.2 min.", "r²SCAN single point with band energies, 17 runs (6 atoms, 567 k-points): from 4 s (bands at 432 k-points) to 23 s (bands at 1,746 k-points) on 16 vCPUs, summing to 3.9 min.", "BoltzTraP2, band interpolation and Boltzmann transport, 5 runs (6 atoms, 6 bands): from 6 s (80 irreducible k-points) to 75 s (2,737 irreducible k-points) on 4 vCPUs (AMD EPYC), summing to 1.8 min.", "BoltzTraP2, band interpolation and Boltzmann transport, 2 runs (6 atoms, 6 bands): 5.7 min (7,440 irreducible k-points) and 33 min (15,717 irreducible k-points) on 32 vCPUs.", "Together these used 22 vCPU-hours."]}}